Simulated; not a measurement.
{"formula": "RuAsSe", "space_group": "P2_1", "property": "relaxed structure and formation energy", "method": {"name": "r²SCAN", "program": "dft", "known_error": "On compounds other than oxides and halides in our tests, it missed measured formation enthalpies by 0.06 eV per atom and volumes by 1.6% on average. Its competing phases and elements may have used any of our builds. Put on one zero, their energies agreed within 0.13 meV per atom in nine of ten, but about one magnetic run in fifty ended in another state."}, "notes": ["A learned potential took the relaxation's first steps, and DFT finished it. No distortion of lower symmetry was looked for, except any that an order of spins or orbitals brings, so the crystal may be unstable against one.", "The hull is built from a list of measured and predicted phases of these elements, in the same method. Most of those were relaxed by a learned potential and then loosely by DFT, which in a few left the potential's cell as it was.", "In our tests the cohesive energies of 22 transition metals missed by 0.4 eV per atom on average, and a compound carries its elements' errors in proportion.", "A label such as Ru1 counts that element's sites, in the structure's order."], "values": {"formation_energy_eV_per_atom": -0.512, "energy_above_hull_meV_per_atom": 33, "cohesive_energy_eV_per_atom": 4.41, "band_gap_eV": 1.05, "gap_is_direct": false, "least_direct_gap_eV": 1.29, "density_g_per_cm3": 7.96, "volume_Å3_per_atom": 17.73, "magnetic_order": "none", "dimensions_of_bonding": 3, "is_polar": true, "nearest_neighbours_Å": {"Ru–As": 2.39, "Ru–Se": 2.42}, "neighbours": {"Ru1": "3 As (1 at 2.40, 1 at 2.48 and 1 at 2.53 Å), 3 Se (1 at 2.42, 1 at 2.46 and 1 at 2.54 Å) and 1 Ru at 2.94 Å [RuAs₃Se₃ octahedron, angles 80 to 105°]", "Ru2": "3 As (1 at 2.39, 1 at 2.41 and 1 at 2.53 Å), 3 Se (1 at 2.42, 1 at 2.52 and 1 at 2.55 Å) and 1 Ru at 2.94 Å [RuAs₃Se₃ octahedron, angles 80 to 105°]", "As1": "3 Ru (1 at 2.39, 1 at 2.40 and 1 at 2.41 Å) and 1 Se at 2.53 Å", "As2": "3 Ru (1 at 2.48 and 2 at 2.53 Å) and 1 Se at 2.51 Å", "Se1": "3 Ru (2 at 2.42 and 1 at 2.46 Å) and 1 As at 2.51 Å", "Se2": "3 Ru (1 at 2.52, 1 at 2.54 and 1 at 2.55 Å) and 1 As at 2.53 Å"}, "lowest_mixture_of_other_formulas": [{"formula": "RuAs2", "space_group": "Pnnm", "share_of_atoms": 0.5, "formation_energy_eV_per_atom": -0.451, "structure_is_from": "the Materials Project"}, {"formula": "RuSe2", "space_group": "Pa-3", "share_of_atoms": 0.5, "formation_energy_eV_per_atom": -0.524, "structure_is_from": "the Materials Project"}], "energy_above_that_mixture_meV_per_atom": -24}, "measured": ["Measured on RuAsSe (arsenopyrite type, P21/c): density 8.11 g/cm³ (298 K, X-ray density)."], "structure": {"cell": {"a": 6.12, "b": 6.09, "c": 6.201, "beta": 112.98}, "sites": [["Ru", "2a", 0.2243, 0, 0.4571], ["Ru", "2a", 0.2247, 0.4985, 0.9591], ["As", "2a", 0.1553, 0.1397, 0.0737], ["As", "2a", 0.3501, 0.6332, 0.3758], ["Se", "2a", 0.1603, 0.3748, 0.5672], ["Se", "2a", 0.3461, 0.8808, 0.8799]], "relaxed_in": "r²SCAN", "before_relaxation": {"source": "a calculated one from the Open Quantum Materials Database", "space_group": "P2_1", "cell": {"a": 6.148, "b": 6.116, "c": 6.237, "beta": 113.1}, "sites": [["Ru", "2a", 0.2242, 0, 0.4568], ["Ru", "2a", 0.2258, 0.4997, 0.9577], ["As", "2a", 0.1548, 0.1413, 0.0733], ["As", "2a", 0.3511, 0.6355, 0.3734], ["Se", "2a", 0.1606, 0.3746, 0.5661], ["Se", "2a", 0.3463, 0.8798, 0.8783]]}}, "notes_on_the_results": {"notes": ["Through its 3 Se, each Ru shares corners with 6 Ru (Ru–Se–Ru 75 to 126°). That count leaves out As.", "The formation energy is relative to hcp Ru, black As (not its usual form) and trigonal Se.", "The crystal lies 33 meV per atom above another structure of this formula, one from our own calculations in space group P2_1/c. That structure has a formation energy of −0.545 eV per atom and 17.8 Å³ per atom, and is listed with 12 atoms in its primitive cell. On its own mesh of k-points, that structure's gap is 1.2 eV in r²SCAN.", "The relaxed crystal is itself among the listed phases, one from Alexandria.", "No moments survive from a start with parallel spins.", "The band gap is indirect, from the zone-boundary point k = (0.5, 0, 0) to a point near k = (0.24, 0.4, −0.48). The least direct gap lies at the zone-boundary point k = (0.5, 0, 0). Here k is in the reciprocal axes of the conventional cell.", "At its size, the gap in r²SCAN is typically 20 to 40% too narrow, by our tests, and can be under half the real one."]}, "run_times": {"relaxation_and_ground_state": ["The learned potential PET-MAD, first guess at the structure, which DFT may not use (12 atoms): 15 s on 4 vCPUs (AMD EPYC).", "r²SCAN single point, 2 runs (12 atoms): 35 s (48 k-points, spin-polarised) and 42 s (180 k-points) on 4 vCPUs (AMD EPYC).", "r²SCAN relaxation (12 atoms, 48 k-points, 7 steps): 36 s on 4 vCPUs (AMD EPYC).", "r²SCAN single point with band energies (12 atoms, 48 k-points, bands at 113 k-points): 17 s on 16 vCPUs (AMD EPYC).", "r²SCAN single point with band energies, 2 runs (12 atoms, 48 k-points): 25 s (bands at 30 k-points) and 29 s (bands at 47 k-points) on 4 vCPUs (AMD EPYC).", "Together these used 17 vCPU-minutes."]}}